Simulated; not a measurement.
{"formula": "Mn2FeB2", "space_group": "P4/mbm", "property": "electric field gradients and quadrupole couplings", "method": {"name": "r²SCAN", "program": "dft", "known_error": "In our tests on 74 crystals, none a known magnet or with a U, 83 quadrupole couplings lay typically 10% from the measured ones, but small ones can be far off, and in four salts with nearly degenerate d orbitals Fe's Mössbauer splittings were mostly 1.6 to 3 times too large."}, "notes": ["The gradients are for atoms at rest. Vzz is the tensor's principal value of largest size. A coupling is the size of eQVzz/h, for the isotope's tabulated quadrupole moment Q (Stone, IAEA, INDC(NDS)-0833, 2021).", "The gradients are those of the magnetic state, whose order, uneven filling of the orbitals or slight distortion can give a site a gradient or an asymmetry that the structure's symmetry forbids. Where it makes a site's atoms differ, the largest is given. An NQR line leaves out the hyperfine field of that order, which would split it.", "The remaining notes are on the crystal's structure and ground state.", "r²SCAN puts the magnetic metals Cr, Fe and Co too low in energy beside many of their compounds, so one that has been made can seem unstable, most of all where that element is among its competing phases.", "r²SCAN can give a metal moments that are too large, or that the real one lacks, and can choose the wrong order."], "caution": "Some of these results are doubtful; see the notes after them.", "structure": {"cell": {"a": 5.484, "c": 2.971}, "sites": [["Mn", "4g", 0.1741, 0.6741, 0], ["Fe", "2b", 0, 0, 0.5], ["B", "4h", 0.383, 0.883, 0.5]], "relaxed_in": "r²SCAN", "starting_structure": "a calculated one from the Alexandria database"}, "values": {"sites": {"Mn": {"Vzz_1e21_V_per_m2": -2.25, "asymmetry": 0.37, "isotope": "55Mn", "quadrupole_coupling_size_MHz": 18.0, "highest_NQR_line_MHz": 5.25}, "Fe": {"Vzz_1e21_V_per_m2": -0.52, "asymmetry": 0.0}, "B": {"Vzz_1e21_V_per_m2": -0.06, "asymmetry": 0.87, "Vzz_axis": "at right angles to c", "isotope": "11B", "quadrupole_coupling_size_MHz": 0.064, "highest_NQR_line_MHz": 0.036}}}, "ground_state": {"method": "r²SCAN", "program": "dft", "energy_above_hull_meV_per_atom": 37, "magnetic_order": "ferromagnetic"}, "notes_on_the_results": {"notes": ["By Löwdin's projections, B's p orbital along the axis of Vzz holds 0.98 electrons, and the two across it 0.93 each on average. These counts move charge from anions to cations, so they compare only between sites with like neighbours, and to about 0.03 electron. In our tests an imbalance of under 0.2 electron followed the gradient poorly.", "At Mn and Fe, a coarser mesh of k-points may change the gradient by up to a quarter, or by 0.04 × 10²¹ V/m² where it is small.", "Where the asymmetry is near 1, Vzz's sign and axis say little."]}, "run_times": {"this_property": ["r²SCAN single point with electric field gradients, 2 runs (10 atoms, spin-polarised): 30 s (1,920 k-points) and 61 s (4,356 k-points) on 16 vCPUs (AMD EPYC).", "r²SCAN single point (10 atoms, 980 k-points, spin-polarised): 57 s on 4 vCPUs (AMD EPYC).", "Together these used 28 vCPU-minutes."]}}